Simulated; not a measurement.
{"formula": "FeSc2S4", "space_group": "Fd-3m", "property": "a calculation that gave no result", "of": {"calculation": "harmonic phonons", "settings": {"functional": "r2SCAN", "listed": true, "wide": true}}, "method": {"name": "harmonic phonons, for the crystal as relaxed in r²SCAN", "program": "dft"}, "notes": ["The remaining notes are on the crystal's structure and ground state.", "r²SCAN can choose the wrong magnetic order, or give one to a crystal that really has none."], "caution": "Some of these results are doubtful; see the notes after them.", "structure": {"origin_choice": 2, "cell": {"a": 10.501}, "sites": [["Fe", "8a", 0.125, 0.125, 0.125], ["Sc", "16d", 0.5, 0.5, 0.5], ["S", "32e", 0.2544, 0.2544, 0.2544]], "relaxed_in": "r²SCAN", "starting_structure": "a measured one from the Crystallography Open Database"}, "ground_state": {"method": "r²SCAN", "program": "dft", "energy_above_hull_meV_per_atom": 29, "magnetic_order": "antiferromagnetic"}, "notes_on_the_results": {"notes": ["The spectrum isn't settled, since shifts of the atoms by about 0.003 Å changed the energy or the moments by more than harmonic forces allow.", "The remaining notes are on the crystal's structure and ground state.", "In its magnetic order, a distortion strains the crystal by up to 0.5% and shifts atoms by up to 0.02 Å, which is averaged out in the structure that is given.", "Calculated moments can open a gap as narrow as this crystal's in one that is really a metal, as r²SCAN's do in TaSe₂, though a real gap may also be wider."]}, "run_times": {"this_calculation": ["r²SCAN single point, 19 runs (28 atoms, 192 k-points, spin-polarised): 2.0 to 7.7 min each on 16 vCPUs, summing to 1.8 h."]}}